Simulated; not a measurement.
{"series": "Ions by the loss of I from GeH₃₋ₙIₙ, in the gas", "what_changes": "the number of H ligands that I replaces, n", "about": "These values are gathered from the members' own records, and the series may have further members that aren't given here. A pair of members is compared in the methods that have both. The methods disagree on it if two put it in opposite orders, each by more than any stated margin, and it's otherwise too close to tell if one is within that margin. Signs are counted likewise. A percentage is null where the mean size is within the margin. Agreement between methods doesn't show that they're right.", "quantities": [{"quantity": "the threshold at 0 K of dissociative attachment, with the electron on what is lost, in eV", "methods_and_checks": ["A threshold is the least energy that an electron has to bring for the parts at rest, with no barrier or resonance calculated, and a negative one means that the step gives out energy. Single points in PySCF, in a triple-zeta basis with diffuse functions (quadruple zeta for CCSD(T)), on ωB97X-D3(BJ) structures, with a shared spin–orbit shift and, unless the value is vertical, zero-point energy. A member may never have been made. Each ion has the lowest form that any start reached. Other isomers weren't searched for, and may lie lower. Thresholds of attachment aren't checked against measurements."], "members": [{"member": "e⁻ + GeH2I → GeH2 + I⁻", "ωB97M-V": -1.23, "PBE0-D3(BJ)": -0.96, "r²SCAN-D4": -0.91, "B2GP-PLYP-D3(BJ)": -1.02, "CCSD(T)": -1.19}, {"member": "e⁻ + GeHI2 → GeHI + I⁻", "ωB97M-V": -1.62, "PBE0-D3(BJ)": -1.38, "r²SCAN-D4": -1.36, "B2GP-PLYP-D3(BJ)": -1.43, "CCSD(T)": -1.59}, {"member": "e⁻ + GeI3 → GeI2 + I⁻", "ωB97M-V": -1.97, "PBE0-D3(BJ)": -1.76, "r²SCAN-D4": -1.77, "B2GP-PLYP-D3(BJ)": -1.8, "CCSD(T)": -1.95}], "agreement": {"margin": 0.05, "all methods": {"on_each_member's_sign": {"agree": 3, "disagree": 0}, "on_each_pair's_order": {"agree": 3, "disagree": 0}}, "PBE0-D3(BJ) against ωB97M-V": {"on_each_member's_sign": {"agree": 3, "disagree": 0}, "on_each_pair's_order": {"agree": 3, "disagree": 0}, "mean_difference": 0.24, "mean_absolute_difference_as_percent_of_the_mean_size": 14.9, "mean_absolute_difference_in_changes_between_members_as_percent_of_their_mean_size": 8.1}, "r²SCAN-D4 against ωB97M-V": {"on_each_member's_sign": {"agree": 3, "disagree": 0}, "on_each_pair's_order": {"agree": 3, "disagree": 0}, "mean_difference": 0.26, "mean_absolute_difference_as_percent_of_the_mean_size": 16.2, "mean_absolute_difference_in_changes_between_members_as_percent_of_their_mean_size": 16.2}, "B2GP-PLYP-D3(BJ) against ωB97M-V": {"on_each_member's_sign": {"agree": 3, "disagree": 0}, "on_each_pair's_order": {"agree": 3, "disagree": 0}, "mean_difference": 0.19, "mean_absolute_difference_as_percent_of_the_mean_size": 11.8, "mean_absolute_difference_in_changes_between_members_as_percent_of_their_mean_size": 5.4}, "CCSD(T) against ωB97M-V": {"on_each_member's_sign": {"agree": 3, "disagree": 0}, "on_each_pair's_order": {"agree": 3, "disagree": 0}, "mean_difference": 0.03, "mean_absolute_difference_as_percent_of_the_mean_size": 1.9, "mean_absolute_difference_in_changes_between_members_as_percent_of_their_mean_size": 2.7}}}, {"quantity": "the threshold at 0 K of dissociative ionisation, in eV", "methods_and_checks": ["A threshold is the least energy that an electron has to bring for the parts at rest, with no barrier or resonance calculated, and a negative one means that the step gives out energy. Single points in PySCF, in a triple-zeta basis with diffuse functions (quadruple zeta for CCSD(T)), on ωB97X-D3(BJ) structures, with a shared spin–orbit shift and, unless the value is vertical, zero-point energy. A member may never have been made. Each ion has the lowest form that any start reached. Other isomers weren't searched for, and may lie lower. The check that follows covers only the members that are marked as within it. On 16 measured thresholds of dissociative ionisation (of halomethanes, three hydrides and three carbonyls), ωB97M-V is off by a mean of 0.25 eV (2.1%), which passes the limit of 3% that was set beforehand, as do its trends."], "members": [{"member": "e⁻ + GeH2I → GeH2⁺ (as loosely held pieces) + I + 2 e⁻", "note": "GeH2⁺ has 2 stretched or broken Ge–H bonds (2.19 Å) and 1 new H–H contact at a bonding distance (0.77 Å). Without the long bonds, its pieces are Ge (Hirshfeld charge +0.82) and H2 (Hirshfeld charge +0.18). So this value isn't comparable with an intact ion's.", "ωB97M-V": 10.43, "PBE0-D3(BJ)": 10.81, "r²SCAN-D4": 11.0, "B2GP-PLYP-D3(BJ)": 10.63, "CCSD(T)": 10.64}, {"member": "e⁻ + GeHI2 → GeHI⁺ + I + 2 e⁻", "ωB97M-V": 10.24, "PBE0-D3(BJ)": 10.42, "r²SCAN-D4": 10.43, "B2GP-PLYP-D3(BJ)": 10.32, "CCSD(T)": 10.28}, {"member": "e⁻ + GeI3 → GeI2⁺ (rearranged) + I + 2 e⁻", "note": "GeI2⁺ has 1 new I–I contact at a bonding distance (3.13 Å). So this value isn't comparable with an intact ion's.", "ωB97M-V": 9.86, "PBE0-D3(BJ)": 10.03, "r²SCAN-D4": 10.07, "B2GP-PLYP-D3(BJ)": 9.96, "CCSD(T)": 9.92}], "agreement": {"margin": 0.05, "all methods": {"on_each_member's_sign": {"agree": 3, "disagree": 0}, "on_each_pair's_order": {"agree": 3, "disagree": 0}}, "PBE0-D3(BJ) against ωB97M-V": {"on_each_member's_sign": {"agree": 3, "disagree": 0}, "on_each_pair's_order": {"agree": 3, "disagree": 0}, "mean_difference": 0.243, "mean_absolute_difference_as_percent_of_the_mean_size": 2.4, "mean_absolute_difference_in_changes_between_members_as_percent_of_their_mean_size": 36.8}, "r²SCAN-D4 against ωB97M-V": {"on_each_member's_sign": {"agree": 3, "disagree": 0}, "on_each_pair's_order": {"agree": 3, "disagree": 0}, "mean_difference": 0.323, "mean_absolute_difference_as_percent_of_the_mean_size": 3.2, "mean_absolute_difference_in_changes_between_members_as_percent_of_their_mean_size": 66.7}, "B2GP-PLYP-D3(BJ) against ωB97M-V": {"on_each_member's_sign": {"agree": 3, "disagree": 0}, "on_each_pair's_order": {"agree": 3, "disagree": 0}, "mean_difference": 0.127, "mean_absolute_difference_as_percent_of_the_mean_size": 1.2, "mean_absolute_difference_in_changes_between_members_as_percent_of_their_mean_size": 21.1}, "CCSD(T) against ωB97M-V": {"on_each_member's_sign": {"agree": 3, "disagree": 0}, "on_each_pair's_order": {"agree": 3, "disagree": 0}, "mean_difference": 0.103, "mean_absolute_difference_as_percent_of_the_mean_size": 1.0, "mean_absolute_difference_in_changes_between_members_as_percent_of_their_mean_size": 29.8}}}, {"quantity": "the threshold at 0 K of dissociative attachment, with the electron on what remains, in eV", "methods_and_checks": ["A threshold is the least energy that an electron has to bring for the parts at rest, with no barrier or resonance calculated, and a negative one means that the step gives out energy. Single points in PySCF, in a triple-zeta basis with diffuse functions (quadruple zeta for CCSD(T)), on ωB97X-D3(BJ) structures, with a shared spin–orbit shift and, unless the value is vertical, zero-point energy. A member may never have been made. Each ion has the lowest form that any start reached. Other isomers weren't searched for, and may lie lower. Thresholds of attachment aren't checked against measurements."], "members": [{"member": "e⁻ + GeH2I → GeH2⁻ + I", "ωB97M-V": 0.68, "PBE0-D3(BJ)": 0.85, "r²SCAN-D4": 0.8, "B2GP-PLYP-D3(BJ)": 0.87, "CCSD(T)": 0.69}, {"member": "e⁻ + GeHI2 → GeHI⁻ + I", "ωB97M-V": -0.22, "PBE0-D3(BJ)": 0.01, "r²SCAN-D4": -0.01, "B2GP-PLYP-D3(BJ)": -0.01, "CCSD(T)": -0.2}, {"member": "e⁻ + GeI3 → GeI2⁻ + I", "ωB97M-V": -0.95, "PBE0-D3(BJ)": -0.69, "r²SCAN-D4": -0.7, "B2GP-PLYP-D3(BJ)": -0.71, "CCSD(T)": -0.91}], "agreement": {"margin": 0.05, "all methods": {"on_each_member's_sign": {"agree": 2, "disagree": 0, "too_close_to_tell": 1}, "on_each_pair's_order": {"agree": 3, "disagree": 0}}, "PBE0-D3(BJ) against ωB97M-V": {"on_each_member's_sign": {"agree": 2, "disagree": 0, "too_close_to_tell": 1}, "on_each_pair's_order": {"agree": 3, "disagree": 0}, "mean_difference": 0.22, "mean_absolute_difference_as_percent_of_the_mean_size": 35.7, "mean_absolute_difference_in_changes_between_members_as_percent_of_their_mean_size": 5.5}, "r²SCAN-D4 against ωB97M-V": {"on_each_member's_sign": {"agree": 2, "disagree": 0, "too_close_to_tell": 1}, "on_each_pair's_order": {"agree": 3, "disagree": 0}, "mean_difference": 0.193, "mean_absolute_difference_as_percent_of_the_mean_size": 31.4, "mean_absolute_difference_in_changes_between_members_as_percent_of_their_mean_size": 8.0}, "B2GP-PLYP-D3(BJ) against ωB97M-V": {"on_each_member's_sign": {"agree": 2, "disagree": 0, "too_close_to_tell": 1}, "on_each_pair's_order": {"agree": 3, "disagree": 0}, "mean_difference": 0.213, "mean_absolute_difference_as_percent_of_the_mean_size": 34.6, "mean_absolute_difference_in_changes_between_members_as_percent_of_their_mean_size": 3.1}, "CCSD(T) against ωB97M-V": {"on_each_member's_sign": {"agree": 3, "disagree": 0}, "on_each_pair's_order": {"agree": 3, "disagree": 0}, "mean_difference": 0.0233, "mean_absolute_difference_as_percent_of_the_mean_size": 3.8, "mean_absolute_difference_in_changes_between_members_as_percent_of_their_mean_size": 1.8}}}]}